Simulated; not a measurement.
{"formula": "CePu3Br8", "space_group": "C2/m", "property": "band gap", "method": {"name": "HSE06, without phonons or spin–orbit coupling", "program": "dft", "known_error": "In our tests HSE06 left no gap in two magnets that are measured to have one of about 1 eV or more."}, "notes": ["The calculation keeps the crystal's symmetry, so it could miss a gap that needs orbitals or charges to order, or atoms to pair.", "The remaining notes are on the crystal's structure and ground state.", "r²SCAN leaves the 4f electron of trivalent Ce at the Fermi level, which can make an insulator a metal. A partly filled 4f shell has several states in r²SCAN, and a calculation can end in one that is up to 0.1 eV per atom above the lowest.", "A partly filled 5f shell has several states in r²SCAN, and a calculation can end in one that is up to 0.1 eV per atom above the lowest, with another gap and another ranking of the magnetic orders. In our tests, r²SCAN's volumes for metals with moments on plutonium ran from 6% too small to 10% too large.", "The ground state's moments on plutonium are the spins alone, without the orbital moments that spin–orbit coupling brings. The real moments on plutonium, and their order, may be quite different, and in many such metals they vanish.", "DFT can miss strong correlation in the 5f bands of plutonium, so the real states at the Fermi level may be quite different.", "Without a U, r²SCAN+rVV10 can turn an insulating oxide or halide with moments into a metal.", "r²SCAN+rVV10 can give a metal moments that are too large, or that the real one lacks, and can choose the wrong order."], "caution": "Some of these results are doubtful; see the notes after them.", "structure": {"cell": {"a": 15.878, "b": 7.611, "c": 8.567, "beta": 130.34}, "sites": [["Ce", "2a", 0, 0, 0], ["Pu", "2b", 0, 0.5, 0], ["Pu", "4e", 0.25, 0.25, 0], ["Br", "4i", 0.2473, 0, 0.2687], ["Br", "4i", 0.2558, 0, 0.7356], ["Br", "8j", 0.0054, 0.2522, 0.732]], "relaxed_in": "r²SCAN+rVV10", "starting_structure": "a calculated one from the Alexandria database"}, "values": {"band_gap_eV": 0.0}, "ground_state": {"method": "r²SCAN+rVV10", "program": "dft", "energy_above_hull_meV_per_atom": 65, "band_gap_eV": 0.0, "band_gap_with_spin_orbit_eV": 0.0, "magnetic_order": "antiferromagnetic"}, "notes_on_the_results": {"notes": ["The valence and conduction bands overlap, by at least 0.56 eV.", "HSE06's state is the lower of two that were found with the d or f orbitals filled differently, by 16 meV per atom.", "The remaining notes are on the crystal's structure and ground state.", "Spin–orbit coupling takes the ground state's density of states at the Fermi level from 0.23 to 0.35 per eV per atom."]}, "run_times": {"this_property": ["HSE06 single point with band energies, with its SCF unconverged (24 atoms, 15 k-points, bands at 7 k-points, spin-polarised): 2.5 min on 32 vCPUs (Intel Xeon).", "HSE06 single point with band energies, 2 runs (24 atoms, 15 k-points, bands at 7 k-points, spin-polarised): 32 to 57 min each on 32 vCPUs (Intel Xeon).", "PBEsol+U single point, 3 runs (24 atoms, 4 k-points, spin-polarised): 44 s to 4.7 min each on 4 vCPUs (Intel Xeon), summing to 6.9 min.", "PBEsol+U search for the lowest filling of the orbitals (24 atoms, 4 k-points, spin-polarised, light settings): 8.6 min on 4 vCPUs (Intel Xeon).", "Together these used 50 vCPU-hours."]}}